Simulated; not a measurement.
{"formula": "In2MoSbO8", "space_group": "Cmmm", "property": "dielectric response", "method": {"name": "r²SCAN+U (U = 2.7 eV on Mo) finite displacements for the vibrations and the Born charges, by forces and Berry phases, and HSE06 perturbation theory for the electronic permittivity, at 0 K, in its magnetic order and averaged over that order's domains", "program": "dft", "known_error": "In our tests of this method on magnetic insulators in which HSE06 gave a value, most of them with a U, the electronic permittivity was typically 5% from the measured one (12 crystals, whose mean errors reached 10%), and the static one typically 7% (15, many measured at room temperature, whose mean errors reached 21%), but no tested crystal had a moment on a 4d or 5d metal."}, "notes": ["Perturbation theory here doesn't take r²SCAN with spin, so the electronic permittivity is HSE06's, on the same structure.", "The indices and the reflectance, at normal incidence, hold well below the gap and above the vibrations, and the polarisability is by Clausius and Mossotti's relation. A single permittivity is a mean over directions, and the single index and the reflectance follow from the mean electronic permittivity. The principal indices are listed lowest first, and the birefringence is their spread.", "Tensors have x along a and y in the plane of a and b, and a Born tensor is that of the atom at its site's listed position, with a row for each direction of the field. An element's sites are numbered in the structure's order.", "The listed frequencies are harmonic, at Γ and transverse, with each degenerate set given once. Stability away from Γ wasn't calculated.", "The values leave out spin–orbit coupling.", "The remaining notes are on the crystal's structure and ground state.", "The gap in r²SCAN+U may be too narrow, but a U on Mo or W can also open a gap in a crystal that is really a metal.", "r²SCAN+U can choose the wrong magnetic order, or give one to a crystal that really has none.", "A U can give moments to a compound with one d electron that really has none, as it does the metal SrVO₃, and VO₂, whose ions really pair."], "values": {"static_permittivity": 18.4, "electronic_permittivity": 4.63, "ionic_permittivity": 13.8, "refractive_index": 2.15, "principal_refractive_indices": [1.961, 2.209, 2.275], "birefringence": 0.314, "reflectance_below_the_gap": 0.134, "electronic_polarisability_Å3_per_formula_unit": 19.1, "static_permittivity_tensor": [[21.7, 0, 0], [0, 12.7, 0], [0, 0, 20.8]], "electronic_permittivity_tensor": [[4.88, 0, 0], [0, 3.84, 0], [0, 0, 5.18]], "born_charges_e": [{"site": "In", "mean": 3.87, "tensor": [[4.23, 0, 0], [0, 3.97, 0], [0, 0, 3.41]]}, {"site": "Mo", "mean": 6.44, "tensor": [[8.12, 0, 0], [0, 4.02, 0], [0, 0, 7.17]]}, {"site": "Sb", "mean": 4.82, "tensor": [[4.78, 0, 0], [0, 3.1, 0], [0, 0, 6.56]]}, {"site": "O1", "mean": -2.75, "tensor": [[-5.15, 0, 0], [0, -1.22, 0], [0, 0, -1.88]]}, {"site": "O2", "mean": -2.17, "tensor": [[-2.91, 0, 0], [0, -1.26, 0], [0, 0, -2.34]]}, {"site": "O3", "mean": -2.29, "tensor": [[-1.31, 0, 0], [0, -2.53, 0.46], [0, 0.75, -3.03]]}], "infrared_active_frequencies_cm-1": [124, 145, 201, 209, 226, 227, 270, 333, 358, 368, 466, 494, 495, 569, 570, 660, 663], "permittivity_that_each_adds": [1.53, 0.04, 2.04, 3.35, 0.1, 0.08, 0.2, 0.08, 0.68, 3.57, 0.03, 1.13, 0.02, 0.55, 0.0, 0.0, 0.36], "other_optical_frequencies_cm-1": [113, 116, 145, 258, 264, 301, 304, 389, 433, 474, 528, 531, 570, 600, 722, 785], "highest_polar_longitudinal_frequency_cm-1": 833}, "structure": {"cell": {"a": 6.654, "b": 6.857, "c": 6.404}, "sites": [["In", "4k", 0, 0, 0.2505], ["Mo", "2b", 0.5, 0, 0], ["Sb", "2c", 0.5, 0, 0.5], ["O", "4g", 0.2155, 0, 0], ["O", "4h", 0.2077, 0, 0.5], ["O", "8n", 0, 0.3176, 0.2501]], "relaxed_in": "r²SCAN+U (U = 2.7 eV on Mo)", "starting_structure": "a calculated one from the Alexandria database"}, "ground_state": {"method": "r²SCAN+U", "program": "dft", "energy_above_hull_meV_per_atom": 6, "magnetic_order": "antiferromagnetic"}, "notes_on_the_results": {"notes": ["Of the 13.8 that the ions add to the mean permittivity, 3.57 comes from the vibration at 368 cm⁻¹ (kinetic energy 75% O, 14% In and 11% Mo), 3.35 from that at 209 cm⁻¹ (48% In, 42% O and 10% Sb) and 2.04 from that at 201 cm⁻¹ (57% O and 39% In). The lowest vibration that adds 0.1 or more is at 124 cm⁻¹ (42% In, 28% Sb and 24% Mo), and adds 1.53. The polar vibrations' mean frequency, weighted by what each adds and taken over inverse squares, is 224 cm⁻¹.", "The lowest optical vibration's kinetic energy is 92% In, and the highest one's 100% O.", "The structure's symmetry forbids piezoelectricity.", "For comparison, the crystal was relaxed again and calculated wholly in PBEsol, with a U of 4.38 eV on Mo. Its volume there is 0.2% larger. Its gap on the k-mesh is then 2.14 eV. That gives a mean electronic permittivity of 5.41 and a static one of 19.5, with the lowest vibration at 107 cm⁻¹. That relaxation, and any run in PBEsol with phonons or Berry phases, count in this record's times, but not in its values."]}, "run_times": {"this_property": ["r²SCAN+U finite-difference Γ-point phonons with their ground state (24 atoms, 54 k-points, spin-polarised): 3.6 min on 16 vCPUs (AMD EPYC).", "r²SCAN+U single point with Berry-phase polarisation, 22 runs (24 atoms, 96 k-points, spin-polarised): 17 to 44 s each on 16 vCPUs (AMD EPYC), summing to 12 min.", "HSE06 single point (24 atoms, 16 k-points, spin-polarised): 1.8 min on 16 vCPUs (AMD EPYC).", "HSE06 DFPT permittivity and Born charges with their ground state (24 atoms, 16 k-points, further k-points of its own for the field's response, spin-polarised): 4.8 min on 32 vCPUs (AMD EPYC).", "PBEsol+U single point, 4 runs (24 atoms, spin-polarised): from 9 s (16 k-points, light settings) to 19 s (32 k-points) on 4 vCPUs (AMD EPYC), summing to 58 s.", "PBEsol+U single point (24 atoms, 128 k-points, spin-polarised): 15 s on 16 vCPUs (AMD EPYC).", "PBEsol+U search for the lowest filling of the orbitals, 2 runs (24 atoms, 12 k-points, spin-polarised, light settings): 6 to 29 s each on 4 vCPUs (AMD EPYC).", "PBEsol+U relaxation (24 atoms, 32 k-points, spin-polarised, 6 steps): 13 s on 16 vCPUs (AMD EPYC).", "PBEsol+U single point with band energies, 2 runs (24 atoms, 128 k-points, spin-polarised): 18 s (bands at 5 k-points) and 32 s (bands at 93 k-points) on 16 vCPUs (AMD EPYC).", "PBEsol+U DFPT Γ-point phonons, permittivity and Born charges with their ground state (24 atoms, 54 k-points, further k-points of its own for the field's response, spin-polarised): 1.7 min on 16 vCPUs (AMD EPYC).", "Together these used 8.2 vCPU-hours."]}}